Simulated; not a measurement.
{"title": "On bare wurtzite ZnO(10-10), SiBr₄ converts the oxide: one Zn atom leaves with Br ligands, and the rest of the reagent stays", "sort": "conversion", "process": "A model of a step in thermal atomic layer etching. Materials and reagents are varied systematically, so this pair needn't be a known or workable etch.", "surface": "bare wurtzite ZnO(10-10). The reacting atom is one of the top Zn atoms, chosen for its low coordination. It starts with 3 O as neighbours.", "notation": "Each energy is that of its equation's right side less the left, so it's negative where energy is released. What isn't in square brackets is a gas.", "series": [{"series": "On oxides, SiBr₄ converts the oxide: a metal atom leaves with Br ligands, and the rest of the reagent stays", "what_changes": "the surface", "here": "bare wurtzite ZnO(10-10)"}], "method": {"slab": "The slab was cut from the bulk crystal, with 4 bilayers, of which the lowest 2 are held. Its back is bare and relaxed. For this record DFT relaxed all but the 64 held atoms of the slab's 128 (Zn₆₄O₆₄), in a periodic cell of 12.23 by 12.23 Å at 116° (1.34 nm²) that is 30 Å high.", "dft": "Plane-wave PAW DFT in our DFT code, with a cutoff of 570 eV (around which the plane waves fade out), the Γ point alone, Gaussian smearing of 0.02 eV and a dipole correction. Each gas is one molecule in a box, at the same cutoff. Structures were converged on r²SCAN+rVV10's own forces, to 0.03 eV/Å unless a doubt says otherwise, by our optimiser, in which a learned potential only chooses the next point. Each energy is then a single point with a search for lower electronic states, magnetic ones included. The values in HSE06-D3(BJ), rev-vdW-DF2, RPBE and ωB97M-V are such single points on r²SCAN+rVV10's structures, and not those methods' own minima or saddles. RPBE has no dispersion term, so can put a state that dispersion binds, as it does a large adsorbed molecule, far too high.", "search": "Each changed surface was searched with the potential PET-MAD-S 1.6, learned from r²SCAN without spin, with D3(BJ) added, in 432 relaxations from random starts, short hot dynamics, ligands placed anew and hops of anions. Only forms in which every ligand is whole and bonded to some metal atom or the new centre, and no other metal atom has moved by over 1.6 Å, were counted. Those counts include a deeper search, from new starts and with more moves of anions, for the surface with 1 Si in place of its Zn atom, and 2 Br adsorbed. Molecules' shapes and spins were searched with the learned potential OrbMol-v2. DFT relaxed the lowest one or few of each, and its own lowest is given. A lower form may exist."}, "known_errors": ["This sort of step hasn't been checked against measurements on surfaces.", "A search with twice the effort and another seed led DFT to a form of one of the changed surfaces over 0.1 eV lower in 11 of 46 repeated cases (by up to 1.33 eV). Those repeats were made without any deeper search. On halides, slabs with 1.5 to 2.1 times the atoms changed 12 cases' energies by 0.076 eV on average (2.1% of their mean size), and by at most 0.22. VASP, on the same structures and where it found the same total moments, changed 26 cases' energies by 0.035 eV on average (1.3% of their mean size), and by at most 0.18. A finer k-mesh changed 24 cases' energies by 0.007 eV on average (0.2% of their mean size), and by at most 0.08.", "With two or more ligands on the atom, one search alone can miss a far lower form. ", "Molecules and crystals passed our check of the changes between like cases, against measured or tabulated enthalpies, which include the vibrations that these energies lack. r²SCAN+rVV10's mean errors, with their shares of the enthalpies' mean size, were 0.17 eV (5%) for 19 sublimations of halides, 0.10 eV (9%) for 13 gaseous dimers and adducts, 0.31 eV (33%) for 9 gas reactions that each exchange two to four F for Cl (half of it from InF₃ alone) and 0.33 eV (35%) for 4 reactions that form gaseous acetylacetonates. In the first two groups its values mostly lie above the enthalpies. On r²SCAN+rVV10's structures the four shares were 4, 8, 50 and 52% in HSE06-D3(BJ); 11, 10, 39 and 46% in rev-vdW-DF2; 43, 42, 41 and 53% in RPBE; 4, 5, 35 and 24% in ωB97M-V.", "Energies are electronic ones, extrapolated to no smearing, with no zero-point, thermal or entropy terms and no spin–orbit coupling. They hold for this slab and coverage, and the slab's size wasn't varied for this case.", "These are differences between minima. No barrier was calculated, nor any decomposition of the ligands, and each gas is the one written molecule, though some would condense or form larger ones.", "A conversion counts from the free reagent and the bare surface, so it includes the binding of all that stays. The merely adsorbed reagent may lie far lower, so a negative value doesn't show that the oxide is etched."], "values": [{"quantity": "energy of the conversion", "definition": "[the starting surface] + SiBr₄ → [the surface with 1 Si in place of its Zn atom, and 2 Br adsorbed] + ZnBr₂", "eV": {"r²SCAN+rVV10": -3.68, "HSE06-D3(BJ)": -3.94, "rev-vdW-DF2": -3.55, "RPBE": -3.29, "ωB97M-V": -4.05}, "agreement": "The 4 methods with dispersion agree on the sign, and span 0.50 eV, or 14% of r²SCAN+rVV10's value. RPBE, without dispersion, has the same sign as r²SCAN+rVV10."}], "states": {"about": "All of these are r²SCAN+rVV10's, unless a key names another method. An atom's number is its place in the cell, and a bonded neighbour is any atom within about 1.3 times the sum of the covalent radii. A slab's gap and edges are those of the whole thin slab at its k-points, surface states and underside included, so they aren't the material's own. Where a molecule has no bound empty level, its LUMO is a state of its box. The dipole is the whole cell's, and is positive where its positive end is on top. Numbers differ from state to state. Positions are those of the reacting atom, its ligands and their bonded neighbours, or of the atoms around a vacancy, with the vacuum along +z.", "each": [{"state": "the starting surface", "formula": "Zn₆₄O₆₄", "bonded_neighbours_Å": {"Zn115": "O123 1.84, O107 1.91, O110 1.91"}, "bonds_that_tie_it_to_the_surface_Å": {"Zn115": [1.84, 1.91, 1.91]}, "bader_charges_e": {"Zn115": 1.25}, "gap_eV": {"r²SCAN+rVV10": 1.26, "HSE06-D3(BJ)": 2.55}, "band_edges_from_the_vacuum_eV": {"r²SCAN+rVV10": {"highest_filled": -5.91, "lowest_empty": -4.65}, "HSE06-D3(BJ)": {"highest_filled": -6.72, "lowest_empty": -4.17}}, "dipole_e_Å": -0.02, "positions_Å": "O107 -3.77 9.94 14.35; O110 -5.47 7.20 14.35; Zn115 -3.92 8.13 14.97; O123 -2.39 7.18 15.32"}, {"state": "SiBr₄", "formula": "SiBr₄", "bonded_neighbours_Å": {"Si1": "Br4 2.19, Br3 2.19, Br5 2.19, Br2 2.19"}, "bader_charges_e": {"Si1": 2.72, "Br5": -0.68}}, {"state": "the surface with 1 Si in place of its Zn atom, and 2 Br adsorbed", "formula": "Zn₆₃SiO₆₄Br₂", "other_starts_relaxed_by_dft_lie_higher_by_eV": [0.1], "bonded_neighbours_Å": {"Si128": "O122 1.61, O107 1.64, O110 1.68, Br130 2.21"}, "bonds_that_tie_it_to_the_surface_Å": {"Si128": [1.61, 1.64, 1.68]}, "ligands'_bonds_to_metal_atoms_Å": ["Br: Br129–Zn115 2.43, Br129–Zn116 2.52", "Br: Br130–Si128 2.21"], "bader_charges_e": {"Si128": 3.19, "Br129": -0.53, "Br130": -0.72, "sum over the ligands": -1.25}, "gap_eV": {"r²SCAN+rVV10": 1.32, "HSE06-D3(BJ)": 2.62}, "band_edges_from_the_vacuum_eV": {"r²SCAN+rVV10": {"highest_filled": -6.3, "lowest_empty": -4.98}, "HSE06-D3(BJ)": {"highest_filled": -7.19, "lowest_empty": -4.57}}, "dipole_e_Å": -0.3, "positions_Å": "O107 -3.86 9.69 14.45; O110 -5.31 7.36 14.44; Zn115 -2.16 11.15 15.54; Zn116 -0.69 13.62 15.35; O122 -2.69 7.36 14.99; Si128 -4.05 8.21 15.14; Br129 -1.95 12.75 17.35; Br130 -4.55 8.48 17.28"}, {"state": "ZnBr₂", "formula": "ZnBr₂", "bonded_neighbours_Å": {"Zn1": "Br2 2.19, Br3 2.19"}, "bader_charges_e": {"Zn1": 0.95, "Br2": -0.47, "Br3": -0.47}, "homo_lumo_gap_eV": {"r²SCAN+rVV10": 5.29, "HSE06-D3(BJ)": 6.05}, "positions_Å": "Zn1 8.00 8.00 8.00; Br2 9.18 6.50 6.92; Br3 6.83 9.50 9.08"}]}, "run_times": ["r²SCAN+rVV10 relaxation in our DFT code, with the learned potential PET-MAD choosing the steps, 3 runs (128 to 130 atoms): 30 to 186 s each on 16 vCPUs (AMD EPYC, Intel Xeon).", "r²SCAN+rVV10 single point in our DFT code, with a search for lower electronic states, 3 runs (128 to 130 atoms): 71 to 226 s each on 16 vCPUs (AMD EPYC, Intel Xeon).", "search for low forms with the learned potential PET-MAD and D3(BJ), 3 runs (129 to 130 atoms): 1,742 to 2,889 s each on 16 vCPUs (AMD EPYC).", "search for low forms with the learned potential PET-MAD and D3(BJ), 2 runs (128 to 129 atoms): 1,570 to 2,413 s each on 32 vCPUs (AMD EPYC).", "rev-vdW-DF2 single point in our DFT code, with a search for lower electronic states, 2 runs (128 to 130 atoms): 40 to 46 s each on 16 vCPUs (AMD EPYC).", "RPBE single point in our DFT code, with a search for lower electronic states, 2 runs (128 to 130 atoms): 31 to 70 s each on 16 vCPUs (AMD EPYC, Intel Xeon).", "HSE06-D3(BJ) single point in our DFT code, with a search for lower electronic states (128 atoms): 13 s on one H200.", "ωB97M-V single point in our DFT code, with a search for lower electronic states (128 atoms): 30 s on one H100.", "search for a molecule's low forms with the learned potential OrbMol-v2, 2 runs (3 to 5 atoms): 10 to 12 s each on 8 vCPUs (AMD EPYC, Intel Xeon).", "r²SCAN+rVV10 relaxation of a molecule in our DFT code, with the learned potential OrbMol-v2 choosing the steps, 2 runs (3 to 5 atoms): 16 to 22 s each on 16 vCPUs (AMD EPYC).", "r²SCAN+rVV10 single point of a molecule in our DFT code, with a search for lower electronic states, 2 runs (3 to 5 atoms): 37 to 40 s each on 8 vCPUs (AMD EPYC).", "rev-vdW-DF2 single point of a molecule in our DFT code, with a search for lower electronic states, 2 runs (3 to 5 atoms): 20 to 39 s each on 8 vCPUs (AMD EPYC).", "RPBE single point of a molecule in our DFT code, with a search for lower electronic states, 2 runs (3 to 5 atoms): 10 to 18 s each on 8 vCPUs (AMD EPYC).", "HSE06-D3(BJ) single point of a molecule in our DFT code, with a search for lower electronic states, 2 runs (3 to 5 atoms): 9 to 11 s each on one H200.", "ωB97M-V single point of a molecule in our DFT code, with a search for lower electronic states (5 atoms): 17 s on one H100.", "HSE06-D3(BJ) single point in our DFT code, with a search for lower electronic states (130 atoms): 677 s on 16 vCPUs (Intel Xeon).", "ωB97M-V single point in our DFT code, with a search for lower electronic states (130 atoms): 1,563 s on 16 vCPUs (Intel Xeon 6975P-C).", "ωB97M-V single point of a molecule in our DFT code, with a search for lower electronic states (3 atoms): 19 s on one H200."]}